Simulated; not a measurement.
{"formula": "KSb", "space_group": "P2_1/c", "property": "relaxed structure and ground state", "method": {"name": "RPBE", "program": "dft", "in_general": "The crystal is relaxed with density functional theory in a plane-wave PAW code, using RPBE, a GGA functional, with spin. DFT starts from a learned potential's guess (PET-MAD or PET-OMat) where that lies near the starting structure, and from the starting structure too where the guess goes far. A few collinear magnetic orders are tried wherever a moment survives, and the relaxation keeps the starting symmetry unless such an order lowers it. All this is at 0 K, for perfectly ordered crystals, without zero-point energy, spin–orbit coupling, a Hubbard U or long-range dispersion forces."}, "structure": {"cell": {"a": 7.463, "b": 7.245, "c": 13.863, "beta": 114.6}, "sites": [["K", "4e", 0.2176, 0.101, 0.329], ["K", "4e", 0.2488, 0.6662, 0.5361], ["Sb", "4e", 0.3296, 0.1678, 0.6265], ["Sb", "4e", 0.3237, 0.5984, 0.2848]], "relaxed_in": "RPBE", "starting_structure": "a measured one from the Crystallography Open Database", "before_relaxation": {"space_group": "P2_1/c", "cell": {"a": 7.156, "b": 6.917, "c": 13.355, "beta": 115.17}, "sites": [["K", "4e", 0.2189, 0.101, 0.3318], ["K", "4e", 0.2395, 0.6668, 0.5317], ["Sb", "4e", 0.3191, 0.1662, 0.6231], ["Sb", "4e", 0.3222, 0.6009, 0.2865]]}}, "values": {"volume_Å3_per_atom": 42.59, "density_g_per_cm3": 3.14, "formation_energy_eV_per_atom": -0.447, "band_gap_eV": 0.66, "least_direct_gap_eV": 0.68, "magnetic_order": "none"}, "measured": ["Measured at an unlisted temperature: a = 7.156 Å, b = 6.917 Å, c = 13.355 Å and β = 115.17° (Zeitschrift für Kristallographie 155, 307, 1981; COD 8103558). The relaxed volume is 13.9% larger. In the measured cell, the relaxed fractional coordinates put every atom within 0.07 Å of its measured place."], "notes_on_the_results": {"notes": ["Relaxed KSb: space group P2_1/c, 16 atoms in the primitive cell, 42.59 Å³ per atom, 3.14 g/cm³", "Neighbours: K1 has 7 Sb at 3.65 to 4.32 Å and 3 K (1 at 4.00, 1 at 4.20 and 1 at 4.59 Å) [1 more Sb at 4.79 Å]. K2 has 7 Sb at 3.66 to 4.42 Å and 4 K at 4.00 to 4.59 Å [1 more Sb at 4.73 Å]. Sb1 has 2 Sb at 2.90 and 2.94 Å (111° apart) and 6 K at 3.65 to 4.13 Å [1 more K at 4.42 Å]. Sb2 has 2 Sb at 2.90 and 2.94 Å (114° apart) and 6 K at 3.66 to 3.83 Å [1 more K at 4.32 Å].", "Formation energy: −0.447 eV per atom, from bcc K (space group Im-3m) and rhombohedral Sb (space group R-3m).", "Magnetism: no moments survive from a start with parallel spins.", "Band gap (RPBE): 0.66 eV, indirect, from a point near k = (0.15, 0, 0.2) to a point near k = (0.26, 0, −0.05). At their nearest, the two edges' k-points lie 0.12 Å⁻¹ apart. The least direct gap is 0.68 eV, at a point near k = (0.22, 0, −0.01). Here k is in the reciprocal axes of the conventional cell."]}, "run_times": {"this_calculation": ["RPBE single point (16 atoms, 18 k-points, spin-polarised): 38 s on 4 vCPUs (Intel Xeon).", "RPBE relaxation, 2 runs (16 atoms): 9 s (60 k-points, 2 steps) and 11 s (36 k-points, 8 steps) on 16 vCPUs (AMD EPYC).", "RPBE single point with band energies, 2 runs (16 atoms, 36 k-points): 9 s (bands at 30 k-points) and 19 s (bands at 72 k-points) on 16 vCPUs.", "Together these used 15 vCPU-minutes."]}}